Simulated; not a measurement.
{"formula": "Mg2PdAu4Zn", "space_group": "P4/mmm", "property": "Mössbauer parameters", "of": {"nucleus": "197Au"}, "method": {"name": "r²SCAN", "program": "dft", "known_error": "Those of linear gold(I) were 11 to 38% too small, and those of square-planar gold(III) up to 1.9 mm/s off, most of all where the measured one is near zero."}, "notes": ["Spin–orbit coupling is left out, which can move the gradients at and beside Au. In our tests it moved some heavy elements' by next to nothing, and Bi's in Bi₂Se₃ by over half.", "The line was fitted to shifts from −1.47 to +2.45 mm/s, so one outside that range may be further off."], "structure": {"cell": {"a": 4.216, "c": 7.421}, "sites": [["Mg", "1a", 0, 0, 0], ["Mg", "1d", 0.5, 0.5, 0.5], ["Pd", "1b", 0, 0, 0.5], ["Au", "4i", 0, 0.5, 0.2411], ["Zn", "1c", 0.5, 0.5, 0]], "relaxed_in": "r²SCAN", "starting_structure": "a calculated one from the Open Quantum Materials Database"}, "values": {"sites": {"Au": {"isomer_shift_mm_per_s": null, "quadrupole_splitting_mm_per_s": -0.95, "Vzz_1e21_V_per_m2": -8.43, "asymmetry": 0.6, "Vzz_axis": "at right angles to c"}}}, "ground_state": {"method": "r²SCAN", "program": "dft", "energy_above_hull_meV_per_atom": 51, "magnetic_order": "none"}, "notes_on_the_results": {"notes": ["The parameters are for atoms at rest. Velocities are for the γ ray of 77.3 keV. The splitting has the sign of eQVzz, for the ground level's tabulated quadrupole moment Q of +547 mb (Stone, IAEA, INDC(NDS)-0833, 2021).", "At Au the isomer shift comes out as +2.50 mm/s.", "By Löwdin's projections in the DFT code, Au's d orbitals hold 9.80 electrons, and dxy + dx²−y² − (dxz + dyz)/2 − dz² is 0.00, with z along the axis of Vzz. These counts move charge from anions to cations, so they compare only between sites with like neighbours, and to about 0.03 electron. A positive imbalance makes Vzz more positive, but uneven p orbitals, which aren't counted, often outweigh it.", "The isomer shift is against a source in Pt, from the density at the nucleus by a straight line that is fitted to the measured shifts of 12 sites. It misses those by nearly a fifth of their range, so the shift isn't given as a value."]}, "run_times": {"this_property": ["r²SCAN single point with electric field gradients (8 atoms, 3,072 k-points): 2.3 min on 4 vCPUs (Intel Xeon).", "r²SCAN single point with electric field gradients on a coarser k-mesh as a check (8 atoms, 1,440 k-points): 53 s on 4 vCPUs (Intel Xeon).", "r²SCAN single point (8 atoms, 648 k-points): 23 s on 4 vCPUs (AMD EPYC).", "Together these used 14 vCPU-minutes."]}}